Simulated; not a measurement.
{"formula": "AgPdF4", "space_group": "I4/mcm", "property": "magnetic ordering temperature, exchange couplings and magnons", "method": {"name": "r²SCAN linear response, with a classical Monte Carlo", "program": "The DFT code and UppASD 6.0.2"}, "notes": ["These values belong to the calculated collinear order, which may well not be the real one, and another order would have others.", "The spins are turned slightly, with all the electrons free to relax, and the energy is mapped on E = −Σ J e·e over pairs of unit vectors, so a positive J favours parallel spins.", "The Curie–Weiss temperature is much rougher than an ordering temperature, and can have the wrong sign where couplings compete.", "A coupling's neighbours are the number of such pairs that an atom of its first site has, on average.", "The remaining notes are on the crystal's structure and ground state.", "Without a U, r²SCAN can turn an insulating oxide or halide with moments into a metal.", "r²SCAN can give a metal moments that are too large, or that the real one lacks, and can choose the wrong order."], "caution": "Some of these results are doubtful; see the notes after them.", "values": {"curie_temperature_K": 44, "mean_field_temperature_K": 63, "curie_weiss_temperature_K": 63, "model_keeps_the_order": true, "magnon_bandwidth_meV": 64, "spin_wave_stiffness_meV_Å2": 113, "exchange_stiffness_pJ_per_m": 0.56, "mean_spins_with_what_they_induce_μB": {"Pd": 1.0}, "chief_couplings": [{"pair": "Pd–Pd", "distance_Å": 3.82, "neighbours": 4, "J_meV": 3.52}, {"pair": "Pd–Pd", "distance_Å": 5.41, "neighbours": 4, "J_meV": 0.07}, {"pair": "Pd–Pd", "distance_Å": 5.52, "neighbours": 2, "J_meV": 0.34}, {"pair": "Pd–Pd", "distance_Å": 6.71, "neighbours": 4, "J_meV": 0.18}, {"pair": "Pd–Pd", "distance_Å": 6.71, "neighbours": 4, "J_meV": 0.04}, {"pair": "Pd–Pd", "distance_Å": 7.65, "neighbours": 2, "J_meV": -0.62}, {"pair": "Pd–Pd", "distance_Å": 7.65, "neighbours": 2, "J_meV": 0.02}, {"pair": "Pd–Pd", "distance_Å": 7.72, "neighbours": 8, "J_meV": 0.09}]}, "structure": {"cell": {"a": 5.407, "c": 11.031}, "sites": [["Ag", "4a", 0, 0, 0.25], ["Pd", "4d", 0, 0.5, 0], ["F", "16l", 0.1902, 0.6902, 0.1183]], "relaxed_in": "r²SCAN", "starting_structure": "a calculated one from the Open Quantum Materials Database"}, "ground_state": {"method": "r²SCAN", "program": "dft", "energy_above_hull_meV_per_atom": 55, "magnetic_order": "ferromagnetic", "kind_of_order_is_decided_in_this_method": false}, "notes_on_the_results": {"notes": ["An oxide or a halide without a gap is often a false metal, whose couplings can be far from the real crystal's.", "In this calculation it is a metal. The moment on Ag (0.13 μB) counts as induced, and not as a spin. Induced moments are by Hirshfeld's partitioning.", "All of one atom's couplings add up to: Pd +16.3 meV. The model fades them out between 12 and 24 Å, and each sum is of the faded ones, though the chief couplings are given whole.", "In the model this order is stable against every small turn, so no spiral, canting or other order lies lower.", "Moments this small change their size as they turn, which the model leaves out, so the temperatures may be wrong by a factor of two or more.", "The magnons are from linear spin-wave theory without anisotropy. Their stiffness is the geometric mean of three principal values that run from 99 to 120 meV Å². The higher magnons would be broadened by the electrons' spin flips. The model holds these small moments at a fixed size, so its magnons may be far off.", "The response is on a k-mesh of 600 points, with a smearing of 0.1 eV.", "A metal's distant couplings converge slowly. In our test on 142 metals of up to 16 atoms, by the force theorem, a k-mesh 1.5 times as fine, with the couplings faded out by 36 Å, changed the mean-field temperature by a median 1%. It changed those stiffnesses and magnon speeds that we would give as values by a median 3%, and one in ten by over 14%, and it reversed the order's stability against small turns in 9 of the metals.", "The remaining notes are on the crystal's structure and ground state.", "Another structure of this formula, one from Alexandria in space group P2_1/c, lies 44 meV per atom below the crystal.", "The magnetic order is undecided, since the lowest states are too close to rank with confidence."]}, "run_times": {"this_property": ["r²SCAN single point (12 atoms, 5×5×5 k-mesh, spin-polarised, light settings): 13 s on 4 vCPUs (Intel Xeon).", "r²SCAN single point with exchange couplings (12 atoms, 600 k-points, spin-polarised): 9.7 min on 8 vCPUs (Intel Xeon).", "UppASD, classical Heisenberg Monte Carlo temperature scan with the model's ground state and spin waves (2 spins and 736 couplings per cell, supercells of some thousands of spins): 2.1 min on 2 vCPUs (AMD EPYC).", "Together these used 82 vCPU-minutes."]}}